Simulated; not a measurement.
{"kind": "a ferroelectric domain wall's energy and its barrier to moving", "material": "InN", "phase": "wurtzite (P6₃mc), whose non-polar parent has flat hexagonal layers. That phase is assumed, and needn't be the stable one, nor switch in practice", "condition": "a bulk crystal strained across its polar axis, by −2% in both directions, with c relaxed, as in a film", "wall": "180° wall on (10-10), the zigzag inversion boundary IDB*", "method": "Plane-wave PAW DFT at 0 K, with no applied field and no zero-point energy, in our DFT code, whose builds are named with the runs below. The main method is r²SCAN+rVV10, on whose forces the structures were relaxed. The periodic cell has 36 sites and two walls, and is 27 Å long. Its first two vectors are the single domain's, and its third was free, under that domain's own stress, so that the energies are enthalpies. The two domains were joined at a plane and relaxed, from 3 starts. The learned potential PET-MAD then relaxed 15 shaken or shifted copies of one wall, and found no other low form that passed our tests. The step is a climbing elastic band of 7 images, on which one wall moves by 3.00 Å to its next like place, everywhere at once. PET-MAD relaxed 4 starting paths, and DFT 1 of them, with steps that the potential proposed. All that was done again in r²SCAN and PBEsol, each from its own relaxed crystal. The values in LDA and HSE06 are single points on the main method's structures, stretched to each one's own lattice, which tend to agree better than separate relaxations would. Our DFT code's energies are on a 3×5×1 k-mesh through Γ, where the relaxations had it shifted, at a cutoff of 540 eV (510 in HSE06). Its search for lower electronic states was on for each of those points. They began as closed shells, and all of the main method's were also tested with spin. A real wall moves far more easily, by small nuclei and with the help of heat.", "numerical_checks": "In a few early wurtzites and PbTiO₃, VASP's wall energies and barriers on the same structures lay within 3% of these. In 19 walls a search three times as wide changed no energy by over 0.1%, and lowered no barrier by over 3.4 mJ/m² (7%). In short cells of 17 wurtzites and PbTiO₃ the RPA's wall energies lay 3 to 14% over r²SCAN's, and its barriers within 9%. In AgI, CuI and CuBr its energies were 25 to 290% higher, and its barriers up to 41%. In nine fluorites its energies lay within 3%, but for the Pbca wall's, which were about 10 mJ/m² (35 to 71%) lower, and its barriers were up to 54% higher. In longer cells GaN's values moved by under 1%, and the energy and barrier of PbTiO₃'s 90° wall by 1.5 and 11%.", "series": ["The 180° wall on (10-10), the zigzag inversion boundary IDB*, in bulk InN that is strained across its polar axis, changing the biaxial strain"], "lab_check": "No measured barrier or binding energy was found, nor any directly measured wall energy, so those are unchecked. The main method met five of six marks on walls' structure and gap, which were set beforehand. At GaN's (10-10) wall one domain's Ga layers lie 7.5 pm along c from the other's N layers, against a measured 8 ± 1 (7% less), and the wall expands by 4.7 pm, against 0 ± 4, which is the miss (1.7% of the planes' spacing; Labat et al., doi:10.1021/acsnano.5b03857). That plane is lower than (11-20), as is seen. The gap there is unchanged within 0.4%, where luminescence suggests a fall of 0.55% (arXiv:1607.04036). That met its mark only barely, so small changes of a gap shouldn't be trusted. In GaN with 31% Sc, the steps between facing columns are 2% larger for the metals, and 15% smaller for N, than those imaged in a film that its authors modelled at that share (arXiv:2312.08645).", "doubts": ["Some of these results are doubtful; see the notes after them."], "wall_energy_mJ_per_m2": {"r²SCAN+rVV10": 252.4, "r²SCAN": 231.5, "PBEsol": 229.6, "LDA": 252.9, "HSE06": 224.3}, "barrier_to_one_step_mJ_per_m2": {"r²SCAN+rVV10": 458.4, "r²SCAN": 449.3, "PBEsol": 444.5, "LDA": 475.2, "HSE06": 460.1}, "agreement": "The methods agree on the sign of the wall's energy, and span 11% of the largest value. The methods agree on the sign of the barrier, and span 6% of the largest value.", "frame": "The wall lies in the xy plane, with the domain A above it and B below, and a step moves it upwards, so that B grows. From the non-polar parent, A's cations are shifted against its anions towards +x, and B's towards −x, and at a 90° wall both towards +z as well. A row is a line of atoms along x.", "in_r²SCAN+rVV10": {"single_domain": {"lattice_Å": {"a": 3.467, "c": 5.797}, "tensile_stress_GPa": {"a": -5.5, "c": 0.0}}, "expansion_across_the_wall_pm": 6, "offset_of_A's_cation_lattice_from_B's_along_x_and_y_pm": [74, 0], "rows_across_the_wall": {"columns": "element, height above the wall (Å), shift along x (Å) from the middle of its three anions in the basal plane and the two along c", "rows": ["In -5.0 -0.746", "In -4.0 -0.753", "In -2.0 -0.744", "In -1.0 -0.568", "In 1.0 0.569", "In 2.0 0.744", "In 4.0 0.754", "In 5.0 0.745", "In 7.0 0.747"]}, "bonds_and_charges": {"about": "An ion's neighbours are the counter-ions within 1.27 times the mean of its three shortest bonds.", "in_a_domain": {"In": {"ions_by_number_of_neighbours": {"4": 2}, "shortest_mean_longest_bond_Å": [2.136, 2.141, 2.153], "least_and_most_Bader_charge": [1.56, 1.56]}, "N": {"least_and_most_Bader_charge": [-1.56, -1.56]}}, "within_2.9_Å_of_the_wall": {"In": {"ions_by_number_of_neighbours": {"4": 4}, "shortest_mean_longest_bond_Å": [2.113, 2.134, 2.19], "least_and_most_Bader_charge": [1.56, 1.57]}, "N": {"least_and_most_Bader_charge": [-1.57, -1.56]}}, "the_same_at_the_top_of_the_step": {"In": {"ions_by_number_of_neighbours": {"3": 1, "4": 2}, "shortest_mean_longest_bond_Å": [2.074, 2.119, 2.249], "least_and_most_Bader_charge": [1.53, 1.58]}, "N": {"least_and_most_Bader_charge": [-1.6, -1.55]}}}, "step": {"wall's_area_in_the_cell_Å2": 20.1, "images'_energies_meV": [0, 201, 481, 575, 481, 575, 481, 202, 0], "share_of_the_step's_dipole_by_formal_charges": [0.0, 0.11, 0.22, 0.33, 0.5, 0.67, 0.78, 0.89, 1.0], "furthest_move": "N, by 0.77 Å", "order": "The cell's 2 moving rows go one after another."}}, "in_r²SCAN": {"lattice_Å": {"a": 3.477, "c": 5.811}, "tensile_stress_GPa": {"a": -5.5, "c": 0.0}}, "in_PBEsol": {"lattice_Å": {"a": 3.466, "c": 5.803}, "tensile_stress_GPa": {"a": -5.3, "c": 0.0}}, "band_edges": {"about": "On the k-mesh, with the potentials lined up in the middles of the domains.", "r²SCAN+rVV10": {"gap_of_a_single_domain_eV": 0.019, "gap_of_the_cell_with_walls_eV": 0.058, "shifts_of_its_valence_and_conduction_edges_eV": [0.01, 0.05]}, "HSE06": {"gap_of_a_single_domain_eV": 0.712, "gap_of_the_cell_with_walls_eV": 0.765, "shifts_of_its_valence_and_conduction_edges_eV": [0.0, 0.05]}}, "structure_in_r²SCAN+rVV10": {"about": "The atoms within 5.5 Å of the plane where the domains were joined, in Å.", "cell": [[5.797, 0.0, 0.0], [0.0, 3.467, 0.0], [0.0, 1.734, 27.147]], "atoms": ["In -0.371 1.734 -5.025", "N 3.274 1.734 -5.028", "In 2.523 0.000 -4.036", "N 0.375 0.000 -4.029", "In -0.365 0.000 -2.017", "N 3.289 0.001 -2.033", "In 2.560 1.734 -1.058", "N 0.370 1.734 -1.058", "In 0.337 1.734 1.072", "N 2.526 1.734 1.072", "In 3.261 3.467 2.031", "N -0.392 3.467 2.047", "In 0.374 3.467 4.049", "N 2.522 3.467 4.043", "In 3.267 1.734 5.040", "N -0.377 1.734 5.042"]}, "notes_on_the_results": {"doubts": ["In r²SCAN+rVV10 the filled and empty levels of one structure lie only 0.02 eV apart, so its charges may not be where they are named.", "In LDA the filled and empty levels of one structure lie only 0.00 eV apart, so its charges may not be where they are named.", "In r²SCAN the filled and empty levels of one structure lie only 0.04 eV apart, so its charges may not be where they are named.", "In PBEsol the filled and empty levels of one structure lie only 0.00 eV apart, so its charges may not be where they are named."]}, "run_times": ["r²SCAN+rVV10 relaxation of the unit cell in our DFT code, with starts or steps proposed by the learned potential PET-MAD, and its Berry phases, 2 runs (4 atoms): 31 to 33 s each on 8 vCPUs (AMD EPYC).", "r²SCAN+rVV10 relaxations and elastic bands of a clean wall in our DFT code, with starts or steps proposed by the learned potential PET-MAD (36 atoms): 255 s on 16 vCPUs (AMD EPYC).", "r²SCAN+rVV10 single points in our DFT code, with a search for lower electronic states (36 atoms): 119 s on 16 vCPUs (AMD EPYC).", "LDA relaxation of the unit cell in our DFT code, with starts or steps proposed by the learned potential PET-MAD, 2 runs (4 atoms): 38 to 41 s each on 8 vCPUs (AMD EPYC).", "LDA single points in our DFT code, with a search for lower electronic states (36 atoms): 15 s on 16 vCPUs (AMD EPYC).", "HSE06 relaxation of the unit cell in our DFT code, with starts or steps proposed by the learned potential PET-MAD, 2 runs (4 atoms): 29 to 44 s each on 8 vCPUs (AMD EPYC).", "HSE06 single points in our DFT code, with a search for lower electronic states (36 atoms): 24 s on one H200.", "r²SCAN relaxation of the unit cell in our DFT code, with starts or steps proposed by the learned potential PET-MAD, and its Berry phases, 2 runs (4 atoms): 30 to 31 s each on 8 vCPUs (AMD EPYC).", "r²SCAN relaxations and elastic bands of a clean wall in our DFT code, with starts or steps proposed by the learned potential PET-MAD (36 atoms): 498 s on 16 vCPUs (Intel Xeon).", "r²SCAN single points in our DFT code, with a search for lower electronic states (36 atoms): 21 s on 16 vCPUs (AMD EPYC).", "PBEsol relaxation of the unit cell in our DFT code, with starts or steps proposed by the learned potential PET-MAD, 2 runs (4 atoms): 35 to 39 s each on 8 vCPUs (AMD EPYC).", "PBEsol relaxations and elastic bands of a clean wall in our DFT code, with starts or steps proposed by the learned potential PET-MAD (36 atoms): 185 s on 16 vCPUs (AMD EPYC).", "PBEsol single points in our DFT code, with a search for lower electronic states (36 atoms): 22 s on 16 vCPUs (AMD EPYC)."]}